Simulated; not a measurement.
{"formula": "PdAu14Ga", "space_group": "Amm2", "property": "plasma frequency and Fermi velocity", "method": {"name": "r²SCAN", "program": "The DFT code and BoltzTraP2 26.3.1", "known_error": "In our tests on 28 metals, its plasma frequencies missed the measured ones by 13% in the median and were mostly too high, most of all in the magnets Fe and FeSn, at 1.7 and 2.6 times the measured."}, "notes": ["BoltzTraP2 interpolated the bands from 12909 irreducible k-points. The sums over the Fermi surface are at 300 K, without spin–orbit coupling. The plasma frequency is Drude's, unscreened. All electrons are taken to have one mean free path λ, which isn't calculated. Correlations that make electrons heavier are left out."], "structure": {"cell": {"a": 9.617, "b": 5.734, "c": 10.012}, "sites": [["Pd", "2a", 0, 0, 0], ["Au", "2b", 0.5, 0, 0.1625], ["Au", "2b", 0.5, 0, 0.6622], ["Au", "4c", 0.2479, 0, 0.3307], ["Au", "4c", 0.2498, 0, 0.8312], ["Au", "4d", 0, 0.2492, 0.252], ["Au", "4e", 0.5, 0.2491, 0.4138], ["Au", "8f", 0.2433, 0.2488, 0.5793], ["Ga", "2a", 0, 0, 0.5014]], "relaxed_in": "r²SCAN", "starting_structure": "a calculated one from the Alexandria database"}, "values": {"plasma_frequency_eV": 5.42, "rms_fermi_velocity_1e5_m_per_s": 8.13, "resistivity_times_mean_free_path_1e-16_ohm_m2": 15.0, "lowest_plasma_frequency_eV": 5.24, "highest_plasma_frequency_eV": 5.7, "resistivity_times_mean_free_path_along_best_axis_1e-16_ohm_m2": 14.2, "resistivity_times_mean_free_path_along_worst_axis_1e-16_ohm_m2": 16.3}, "ground_state": {"method": "r²SCAN", "program": "dft", "energy_above_hull_meV_per_atom": 35, "magnetic_order": "none"}, "notes_on_the_results": {"notes": ["The plasma frequency is 5.70 eV along b, 5.31 along c and 5.24 along a, with a root mean square of 5.42. On their own k-mesh, these sums have 0.29 states per eV and atom at the Fermi level.", "The resistivity times λ is 14.2 × 10⁻¹⁶ Ω m² along b, 14.7 along c and 16.3 along a, with a harmonic mean of 15.0."]}, "run_times": {"this_property": ["r²SCAN single point with band energies, 47 runs (16 atoms, 180 k-points): from 29 s (bands at 63 k-points) to 6.1 min (bands at 587 k-points) on 16 vCPUs, summing to 2.1 h.", "BoltzTraP2, band interpolation and Boltzmann transport, 5 runs (16 atoms): from 6 s (6 bands, 63 irreducible k-points) to 42 s (7 bands, 2,349 irreducible k-points) on 4 vCPUs (AMD EPYC), summing to 83 s.", "BoltzTraP2, band interpolation and Boltzmann transport, 2 runs (16 atoms, 7 bands): 2.4 min (6,472 irreducible k-points) and 11 min (12,909 irreducible k-points) on 32 vCPUs (AMD EPYC).", "Together these used 41 vCPU-hours."]}}